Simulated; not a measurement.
{"formula": "Cu2GaAlSe2S2", "space_group": "C2", "property": "point defect", "of": {"defect": "Se vacancy"}, "method": {"name": "DD-RSH-CAM supercell at one k-point, with the atoms held where r²SCAN left them after a search in PBEsol, and corrected for its size", "program": "VASP 6.6.1, with our DFT code for the band gap and the permittivities, and pydefect 0.10.1 for the correction", "known_error": "Seven anion vacancies' levels were 0.2 eV from measured ones on average."}, "notes": ["Charges from +2 to −2 were calculated, in a supercell of 48 atoms whose images lie 10.2 Å apart. There, at one mean-value k-point, away from Γ, VASP relaxed 13 defect structures with PBEsol, and then, with r²SCAN, the best at each charge that the defect held. A relaxation stops, often at its first step in the second functional, once it is predicted to gain under 4 meV more in the first or 8 meV in the second, and that gain is counted. One that runs out of steps may have up to 50 meV left. The size correction (after Kumagai and Oba) uses a static permittivity of 9.2 to 9.9 by axis.", "Only the nearest neighbours are listed, so longer bonds may be left out.", "The remaining notes are on the crystal's structure and ground state.", "r²SCAN puts Cu's and Ag's filled d levels too high, so such a compound's gap is typically 0.6 to 1.1 eV too narrow, and can close."], "caution": "Some of these results are doubtful; see the notes after them.", "values": {"host_band_gap_eV": 2.83, "stable_charges": [2, 0, -1, -2], "transition_levels": [{"charges": "+2/0", "above_valence_band_eV": 0.69, "below_conduction_band_eV": 2.14}, {"charges": "0/-1", "above_valence_band_eV": 2.08, "below_conduction_band_eV": 0.74}, {"charges": "-1/-2", "above_valence_band_eV": 2.29, "below_conduction_band_eV": 0.54}]}, "structure": {"cell": {"a": 7.705, "b": 10.788, "c": 5.462, "beta": 135.1}, "sites": [["Cu", "2a", 0, 0, 0], ["Cu", "2b", 0, 0.2795, 0.5], ["Ga", "2a", 0, 0.5131, 0], ["Al", "2b", 0, 0.7711, 0.5], ["Se", "4c", 0.2442, 0.1417, 0.9971], ["S", "4c", 0.249, 0.8897, 0.5072]], "relaxed_in": "r²SCAN", "starting_structure": "a calculated one from the Materials Project"}, "ground_state": {"method": "r²SCAN", "program": "our DFT code", "energy_above_hull_meV_per_atom": 30, "magnetic_order": "none"}, "notes_on_the_results": {"notes": ["VASP then ran DD-RSH-CAM on five of the defect's structures and on the perfect cell, with the atoms held. Those are the states that were stable in r²SCAN or might become so, and the hybrid hasn't tested any other charge. The valence-band top is the perfect cell's highest level, moved by r²SCAN's step from its k-point to the true top, and the gap of 2.8 eV is DD-RSH-CAM's by our DFT code. DD-RSH-CAM's share of exact exchange falls from 100% at short range to 14% at long range, which is the inverse of the crystal's electronic permittivity, and is half way between at 0.4 Å. In our tests DD-RSH-CAM gives Cu₂O its measured gap, but makes those of CuCl, CuBr and CuI 0.5 to 0.8 eV too wide.", "As the Fermi level rises through the gap, the defect's charge goes from +2 to 0, then −1, then −2. (+2/0) lies 0.69 eV above the valence-band top and 2.14 eV below the conduction-band bottom. It takes more than one electron at once (negative U), and there the charge +1 lies 1.05 eV higher. (0/−1) lies 2.08 eV above the valence-band top and 0.74 eV below the conduction-band bottom. (−1/−2) lies 2.29 eV above the valence-band top and 0.54 eV below the conduction-band bottom.", "Counting from the valence-band top, the study from r²SCAN's energies, in HSE06's gap of 2.2 eV, has (+2/0) at 0.40 eV; (0/−1) at 1.49 eV; (−1/−2) at 1.98 eV. That puts (+2/0) 1.77 eV, (0/−1) 0.68 eV and (−1/−2) 0.19 eV below HSE06's conduction-band bottom.", "At a charge of +2, its nearest Al (at first 2.39 Å away) moves about 0.9 Å outwards, its nearest Ga (at first 2.40 Å away) moves about 0.8 Å outwards, and its 2 nearest Cu (at first 2.43 Å away) move about 0.5 Å outwards. At a charge of 0, its nearest Al (at first 2.39 Å away) moves about 0.3 Å inwards, its nearest Ga (at first 2.40 Å away) moves about 0.6 Å inwards, and its 2 nearest Cu (at first 2.43 Å away) move about 0.45 Å outwards. At a charge of −1, with one unpaired electron and 58% of the atoms' spin on one Ga, one Al and two Cu, one Cu atom nearby moves 1.1 Å towards the site, and then has 1 Ga at 2.51 Å, 1 Cu at 2.54 Å, 2 S at 2.61 to 2.72 Å, 1 Se at 2.75 Å and 1 Al at 2.82 Å, while one other Cu atom moves 0.9 Å towards the site. At a charge of −2, its nearest Al (at first 2.39 Å away) moves about 0.4 Å inwards, its nearest Ga (at first 2.40 Å away) moves about 0.55 Å inwards, and its 2 nearest Cu (at first 2.43 Å away) move about 0.5 Å inwards.", "The charge −1 is stable by only 0.10 eV, which is within this method's error, so it may not be stable at all."]}, "run_times": {"this_property": ["Our DFT code, r²SCAN DFPT permittivity and Born charges with their ground state (8 atoms, 128 k-points, further k-points of its own for the field's response): 56 s on 16 vCPUs (AMD EPYC).", "Our DFT code, RPA@r²SCAN dielectric matrix at one q-point with its ground state (8 atoms, 4 k-points, 668 empty bands, 150 eV screening cutoff): 21 s on 16 vCPUs (AMD EPYC).", "Our DFT code, DD-RSH-CAM single point (8 atoms, 112 k-points): 2.1 min on 16 vCPUs (AMD EPYC).", "Our DFT code, DD-RSH-CAM's screened stand-in single point with band energies (8 atoms, 112 k-points, bands at 3 k-points): 1.8 min on 16 vCPUs (AMD EPYC).", "Our DFT code, r²SCAN single point (8 atoms, 75 k-points): 11 s on 4 vCPUs (Intel Xeon 6975P-C).", "Our DFT code, HSE06 single point with band energies (8 atoms, 112 k-points, bands at 3 k-points): 2.0 min on 16 vCPUs (AMD EPYC).", "Our DFT code, r²SCAN single point with band energies (8 atoms, 128 k-points, bands at 4 k-points): 14 s on 4 vCPUs (AMD EPYC).", "Our DFT code, r²SCAN DFPT Γ-point phonons, permittivity and Born charges with their ground state (8 atoms, 128 k-points, further k-points of its own for the field's response): 93 s on 16 vCPUs (AMD EPYC).", "pydefect, finite-size charge corrections, 18 runs: 2 to 3 s each on 4 vCPUs, summing to 39 s.", "Its runs, timed or not, include those on the perfect crystal, and the semilocal search for the defect's structures."]}}